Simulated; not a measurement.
{"formula": "CaMg4Zn2", "space_group": "Cmmm", "property": "relaxed structure and formation energy", "method": {"name": "r²SCAN", "program": "dft", "known_error": "On alloys and other crystals with few anions or none in our tests, it missed measured formation enthalpies by 0.05 eV per atom and volumes by 1.5% on average. Its competing phases and elements may have used any of our builds. Put on one zero, their energies agreed within 0.13 meV per atom in nine of ten, but about one magnetic run in fifty ended in another state."}, "notes": ["A learned potential took the relaxation's first steps, and DFT finished it. No distortion of lower symmetry was looked for, except any that an order of spins or orbitals brings, so the crystal may be unstable against one.", "The hull is built from a list of measured and predicted phases of these elements, in the same method. Most of those were relaxed by a learned potential and then loosely by DFT, which in a few left the potential's cell as it was.", "The states at the Fermi level are averaged over about 0.1 eV.", "A label such as Mg1 counts that element's sites, in the structure's order.", "The formation energy is relative to fcc Ca, hcp Mg and hcp Zn.", "Our list of phases has no other structure of this formula, so none was compared."], "structure": {"cell": {"a": 4.255, "b": 16.637, "c": 4.424}, "sites": [["Ca", "2a", 0, 0, 0], ["Mg", "4i", 0, 0.3226, 0], ["Mg", "4j", 0, 0.1796, 0.5], ["Zn", "4j", 0, 0.4264, 0.5]], "relaxed_in": "r²SCAN", "before_relaxation": {"source": "a calculated one from the Alexandria database", "space_group": "Cmmm", "cell": {"a": 4.376, "b": 16.707, "c": 4.37}, "sites": [["Ca", "2a", 0, 0, 0], ["Mg", "4i", 0, 0.3206, 0], ["Mg", "4j", 0, 0.1791, 0.5], ["Zn", "4j", 0, 0.4258, 0.5]]}}, "values": {"formation_energy_eV_per_atom": -0.126, "energy_above_hull_meV_per_atom": 15, "cohesive_energy_eV_per_atom": 1.82, "band_gap_eV": 0.0, "states_at_fermi_level_per_eV_per_atom": 0.44, "unenhanced_sommerfeld_coefficient_mJ_per_K2_per_mol_of_atoms": 1.04, "density_g_per_cm3": 2.84, "volume_Å3_per_atom": 22.37, "magnetic_order": "none", "dimensions_of_bonding": 3, "is_polar": false, "nearest_neighbours_Å": {"Zn–Zn": 2.45, "Mg–Zn": 2.76, "Ca–Zn": 3.3}, "neighbours": {"Ca": "8 Zn at 3.30 Å and 8 Mg (4 at 3.64 and 4 at 3.72 Å)", "Mg1": "2 Zn at 2.81 Å, 8 Mg (4 at 3.07, 2 at 3.22 and 2 at 3.25 Å) and 2 Ca at 3.64 Å [cuboctahedron]", "Mg2": "2 Zn at 2.76 Å (101° apart), 8 Mg (4 at 3.07, 2 at 3.16 and 2 at 3.25 Å) and 2 Ca at 3.72 Å", "Zn": "1 Zn at 2.45 Å, 4 Mg (2 at 2.76 and 2 at 2.81 Å) and 4 Ca at 3.30 Å"}, "lowest_mixture_of_other_formulas": [{"formula": "CaMg2Zn", "space_group": "Cmcm", "share_of_atoms": 0.429, "formation_energy_eV_per_atom": -0.175, "structure_is_from": "OQMD"}, {"formula": "Mg", "share_of_atoms": 0.321}, {"formula": "CaMgZn5", "space_group": "Pnma", "share_of_atoms": 0.25, "formation_energy_eV_per_atom": -0.263, "structure_is_from": "Alexandria"}], "energy_above_that_mixture_meV_per_atom": 15}, "notes_on_the_results": {"notes": ["The relaxed crystal is itself among the listed phases, one from Alexandria.", "No moments survive from a start with parallel spins."]}, "run_times": {"relaxation_and_ground_state": ["The learned potential PET-MAD, first guess at the structure, which DFT may not use (7 atoms): 13 s on 4 vCPUs (AMD EPYC).", "r²SCAN single point, 4 runs (7 atoms): from 6 s (216 k-points, light settings) to 15 s (540 k-points) on 4 vCPUs, summing to 47 s.", "r²SCAN relaxation (7 atoms, 280 k-points, 6 steps): 11 s on 16 vCPUs (AMD EPYC).", "r²SCAN relaxation (7 atoms, 540 k-points, 9 steps): 4 s on one H100 GPU.", "r²SCAN single point with band energies (7 atoms, 270 k-points, bands at 239 k-points): 8 s on 4 vCPUs (AMD EPYC 9R45).", "Together these used 7.5 vCPU-minutes and 4 s of an H100."]}}